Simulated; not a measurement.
{"formula": "Fe5Si2B", "space_group": "I4/mcm", "property": "vacancy", "of": {"defect": "B vacancy", "charge": 0}, "method": {"name": "r²SCAN supercell, relaxed in a fixed cell", "program": "dft", "known_error": "In 25 pure metals the vacancy's energy was 0.3 eV from the measured one on average and up to 1.1 eV off; no alloy or metallic compound was checked, and of magnetic compounds only two oxides, whose O vacancies were 0.3 and 0.9 eV too high."}, "notes": ["It is in an antiferromagnetic supercell of 96 atoms that repeats every 9.0 Å.", "In the compound the chemical potential of B is at most its element's, and wherever it is lower, the vacancy costs less by as much.", "The remaining notes are on the crystal's structure and ground state.", "r²SCAN puts the magnetic metals Cr, Fe and Co too low in energy beside many of their compounds, so one that has been made can seem unstable, most of all where that element is among its competing phases.", "r²SCAN can give a metal moments that are too large, or that the real one lacks, and can choose the wrong order."], "structure": {"cell": {"a": 8.72, "c": 4.414}, "sites": [["Fe", "4b", 0, 0.5, 0.25], ["Fe", "16k", 0.0692, 0.2092, 0], ["Si", "8h", 0.1692, 0.6692, 0], ["B", "4a", 0, 0, 0.25]], "relaxed_in": "r²SCAN", "starting_structure": "a calculated one from the Materials Project"}, "values": {"formation_energy_with_its_atom_put_in_its_element_eV": 1.28, "the_same_with_no_atom_moved_eV": 1.53, "element_as": "α-rhombohedral B (space group R-3m)", "change_of_net_moment_muB": 0.0}, "ground_state": {"method": "r²SCAN", "program": "dft", "energy_above_hull_meV_per_atom": 45, "magnetic_order": "antiferromagnetic"}, "notes_on_the_results": {"notes": ["Relaxing moves the nearest atoms: 2 B by 0.16 Å outwards on average; 8 Fe by 0.02 Å inwards on average.", "A learned potential (PET-OMat) gave DFT its first guess, and found no other low minimum by pushing the atoms around this vacancy."]}, "run_times": {"this_property": ["The learned potential PET-OMat, relaxations of a supercell with a vacancy (95 atoms, 1 defect position): 56 s on 16 vCPUs (AMD EPYC).", "r²SCAN relaxation in a fixed cell, 2 runs (16 k-points, spin-polarised): 3.6 min (95 atoms, 6 steps) and 3.8 min (96 atoms, 5 steps) on 16 vCPUs (AMD EPYC).", "r²SCAN single point, 3 runs (spin-polarised): from 13 s (32 atoms, 48 k-points) to 1.8 min (95 atoms, 16 k-points) on 16 vCPUs (AMD EPYC), summing to 2.9 min.", "r²SCAN single point (95 atoms, 150 k-points, spin-polarised): 6.9 min on 32 vCPUs (AMD EPYC).", "Together these used 6.6 vCPU-hours.", "Its runs, timed or not, include those on the perfect crystal, but not any shared ones behind its element's energy."]}}